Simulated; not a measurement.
{"formula": "Ga2SiTe", "space_group": "I-42d", "property": "phonon spectrum", "method": {"name": "harmonic phonons by finite displacements in r²SCAN+rVV10", "program": "The DFT code for the forces and phonopy 4.13 for the interpolation, with our own scripts for the force constants and sums", "known_error": "In our tests of r²SCAN on insulators without moments, the highest optical frequency at Γ, without any longitudinal shift, was typically 1.3% from the measured one (91 crystals) and the entropy at 298 K 1.2% (62), with nine in ten within about 6 and 4%, but one soft polar mode was 30% too low."}, "notes": ["The force constants are from frozen waves at 4 distinct wavevectors, on a superlattice that is at least 11 Å across.", "The LO–TO splitting is from Born charges and ε∞ found by perturbation theory with r²SCAN.", "The optical frequencies at Γ are without the shift of the longitudinal modes.", "The sums over the modes are given whether or not the crystal survives to each temperature, and leave out anharmonicity and thermal expansion.", "An instability between the calculated wavevectors could be missed, as could a weak one to a uniform strain.", "The Debye temperature is that of a Debye spectrum with the same mean frequency, and can lie far from the usual one, which rests on the sound waves.", "The dispersion's lines are in the reciprocal axes of the conventional cell, and run from Γ up to the wave that doubles the primitive cell. A point with * is interpolated, which is least sure for the lowest branches, and can make a real mode imaginary. At ζ = 0 the longitudinal modes have their shift for that direction.", "Wavevectors q are in the reciprocal axes of the conventional cell.", "The values leave out spin–orbit coupling.", "The remaining notes are on the crystal's structure and ground state.", "Without spin–orbit coupling, a narrow gap in r²SCAN+rVV10 of a compound of Sb, Te, Hg or Tl can be too wide as well as too narrow.", "With spin–orbit coupling a gap in r²SCAN+rVV10 is usually too narrow, so it needn't be nearer the real one than the gap without."], "values": {"has_imaginary_modes": false, "highest_frequency_cm-1": 416, "optical_frequencies_at_gamma_cm-1": [63, 63, 96, 106, 106, 109, 152, 152, 155, 160, 165, 165, 170, 178, 236, 337, 337, 377, 390, 390, 412], "highest_longitudinal_frequency_at_gamma_cm-1": 416, "frequencies_at_zone_boundary_cm-1": {"q = (1/2, 1/2, 0)": [50, 50, 53, 53, 69, 69, 100, 100, 141, 141, 161, 161, 162, 162, 173, 173, 209, 209, 356, 356, 365, 365, 405, 405], "q = (0, 0, 1)": [51, 51, 62, 62, 69, 69, 90, 90, 122, 122, 157, 157, 165, 165, 176, 176, 216, 216, 349, 349, 375, 375, 402, 402], "q = (1/2, 0, 1/2)": [62, 62, 74, 76, 82, 82, 107, 110, 120, 132, 143, 148, 156, 162, 162, 163, 205, 212, 344, 351, 371, 382, 391, 404]}, "dispersion_cm-1": {"(ζ, 0, 0)": {"ζ = 0": [0, 0, 0, 63, 63, 96, 106, 106, 109, 152, 154, 155, 160, 165, 170, 176, 178, 236, 337, 339, 377, 390, 393, 412], "ζ = 1/4*": [34, 42, 56, 68, 73, 88, 98, 104, 114, 149, 151, 153, 158, 163, 165, 170, 192, 225, 341, 342, 374, 387, 392, 408], "ζ = 1/2*": [60, 63, 71, 76, 80, 87, 102, 110, 118, 138, 139, 149, 156, 159, 165, 166, 204, 211, 344, 354, 366, 382, 393, 403], "ζ = 3/4*": [57, 67, 68, 69, 70, 76, 92, 98, 123, 127, 154, 157, 157, 160, 169, 173, 212, 212, 347, 355, 369, 377, 398, 401], "ζ = 1": [51, 51, 62, 62, 69, 69, 90, 90, 122, 122, 157, 157, 165, 165, 176, 176, 216, 216, 349, 349, 375, 375, 402, 402]}, "(ζ, ζ, 0)": {"ζ = 0": [0, 0, 0, 63, 63, 96, 106, 106, 109, 152, 154, 155, 160, 165, 170, 176, 178, 236, 337, 339, 377, 390, 393, 412], "ζ = 1/8*": [23, 27, 45, 63, 72, 90, 98, 107, 111, 151, 153, 155, 160, 164, 168, 170, 187, 230, 339, 340, 374, 391, 391, 410], "ζ = 1/4*": [42, 53, 60, 72, 74, 84, 92, 106, 108, 149, 153, 158, 159, 163, 167, 170, 196, 219, 343, 345, 371, 385, 394, 408], "ζ = 3/8*": [54, 55, 61, 63, 67, 73, 91, 107, 123, 148, 159, 160, 161, 162, 171, 171, 204, 212, 348, 353, 365, 376, 400, 407], "ζ = 1/2": [50, 50, 53, 53, 69, 69, 100, 100, 141, 141, 161, 161, 162, 162, 173, 173, 209, 209, 356, 356, 365, 365, 405, 405]}, "(0, 0, ζ)": {"ζ = 0": [0, 0, 0, 63, 63, 96, 106, 106, 109, 152, 152, 155, 165, 165, 170, 171, 178, 236, 337, 337, 377, 390, 390, 416], "ζ = 1/4*": [17, 17, 32, 63, 63, 92, 103, 104, 104, 153, 153, 154, 166, 166, 171, 172, 185, 233, 338, 338, 379, 388, 388, 415], "ζ = 1/2*": [33, 33, 59, 63, 63, 84, 92, 98, 98, 150, 154, 154, 166, 166, 172, 176, 198, 226, 342, 342, 384, 384, 386, 412], "ζ = 3/4*": [46, 46, 62, 62, 69, 75, 93, 93, 100, 140, 156, 156, 166, 166, 174, 178, 209, 221, 346, 346, 378, 378, 394, 408], "ζ = 1": [51, 51, 62, 62, 69, 69, 90, 90, 122, 122, 157, 157, 165, 165, 176, 176, 216, 216, 349, 349, 375, 375, 402, 402]}}, "density_of_states": {"bin_width_cm-1": 25, "percent_of_modes": [0, 2, 17, 10, 7, 7, 23, 1, 7, 0, 0, 0, 0, 5, 7, 7, 5]}, "mean_frequency_cm-1": 187, "mean_frequency_by_element_cm-1": {"Ga": 155, "Si": 322, "Te": 114}, "debye_temperature_of_the_mean_frequency_K": 358, "widest_gap_cm-1": 101, "branch_groups": [{"branches": 18, "range_cm-1": [0, 236], "kinetic_energy_percent": {"Ga": 60, "Te": 33}}, {"branches": 6, "range_cm-1": [337, 416], "kinetic_energy_percent": {"Si": 81, "Ga": 19}}], "zero_point_energy_meV_per_atom": 34.7, "vibrational_free_energy_meV_per_atom": {"50 K": 34, "100 K": 30, "200 K": 10, "298 K": -20, "600 K": -155, "1000 K": -392}, "vibrational_entropy_J_per_K_mol_atoms": {"50 K": 4.5, "100 K": 12.5, "200 K": 25.0, "298 K": 33.8, "600 K": 50.4, "1000 K": 63.0}, "isochoric_heat_capacity_J_per_K_mol_atoms": {"50 K": 8.0, "100 K": 15.0, "200 K": 20.9, "298 K": 22.9, "600 K": 24.4, "1000 K": 24.7}, "isochoric_specific_heat_at_298_K_J_per_g_K": 0.31, "mean_on_site_force_constant_N_per_m": {"Ga": 131, "Si": 191, "Te": 115}, "rms_displacement_along_one_axis_at_298_K_Å": {"Ga": 0.105, "Si": 0.096, "Te": 0.094}, "rms_displacement_along_one_axis_at_0_K_Å": {"Ga": 0.046, "Si": 0.051, "Te": 0.038}, "rms_displacement_by_axis_at_298_K_Å": {"Ga": {"c": 0.104, "perpendicular to c": 0.106}, "Si": {"c": 0.094, "perpendicular to c": 0.097}, "Te": {"c": 0.095, "perpendicular to c": 0.094}}}, "structure": {"cell": {"a": 5.882, "c": 11.786}, "sites": [["Ga", "8d", 0.2003, 0.25, 0.125], ["Si", "4a", 0, 0, 0], ["Te", "4b", 0, 0, 0.5]], "relaxed_in": "r²SCAN+rVV10", "starting_structure": "a calculated one from the Alexandria database"}, "ground_state": {"method": "r²SCAN+rVV10", "program": "dft", "energy_above_hull_meV_per_atom": 28, "magnetic_order": "none"}, "notes_on_the_results": {"notes": ["The zone's boundary is listed only where a wave doubles the cell. The softest mode there has 49% of its kinetic energy on Ga and 45% on Te, and moves the atoms mostly perpendicular to c."]}, "run_times": {"this_property": ["r²SCAN+rVV10 single point, 9 runs (8 atoms, 128 k-points): 14 to 24 s each on 4 vCPUs (AMD EPYC), summing to 3.0 min.", "r²SCAN+rVV10 single point, 22 runs (16 atoms, 64 k-points): 14 to 30 s each on 16 vCPUs, summing to 6.7 min.", "r²SCAN DFPT permittivity and Born charges with their ground state (8 atoms, 147 k-points, 8×8×8 k-mesh for the density and further k-points of its own for the field's response): 2.3 min on 4 vCPUs (AMD EPYC 9R45).", "phonopy, phonon spectrum and thermal properties from given force constants (8 atoms): 2 s on 4 vCPUs (AMD EPYC).", "phonopy, phonon density of states from given force constants (8 atoms): 2 s on 4 vCPUs (AMD EPYC).", "phonopy, phonon dispersion from given force constants (8 atoms): 1 s on 4 vCPUs (AMD EPYC).", "Together these used 2.1 vCPU-hours."]}}